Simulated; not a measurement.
{"formula": "C8H18N2S", "space_group": "P-1", "property": "orbital make-up of the electronic states", "method": {"name": "r²SCAN+rVV10, with Löwdin's projections of the states", "program": "our DFT code", "known_error": "In our tests on 61 crystals, our DFT code and VASP agreed within 0.05 eV on a centre and 1 point on a share nine times in ten, but another choice of orbitals often changes a share by 10 to 60% of itself, and typically moves a centre by 0.1 eV, or by 0.3 for an early metal's d and 0.7 for a metal's p."}, "notes": ["Our DFT code projects the states on free atoms' orbitals, made orthogonal by Löwdin's method, and our own script averages over energy, so counts and shares are approximate.", "A shell's centre is the mean energy of the middle 80% of its filled states, over all its element's atoms, and its marks are the means around their 10% and 90% points. Its count includes its share of the bonds, so a formally empty shell has one too.", "What a shell has below the lowest energy that is counted, as in the 2s bands of N, O and F, is left out, so its count can be short.", "Energies are from the valence-band top, and states are counted down to −12 eV. A shell may have gaps between its marks, so its centre is a mean and needn't be a level. Weight in a distant band can pull a mark far out, and the centre too.", "The shares of the highest filled and the lowest empty state are means over any states that are degenerate with them. Those within 0.3 eV can differ, since a flatter band nearby can outweigh that state.", "The rest of the states lies in shells that aren't named, such as most elements' outer s, or in no orbital, as between the atoms.", "The remaining notes are on the crystal's structure and ground state.", "In a crystal of molecules, the gap in r²SCAN+rVV10 was typically 35 to 45% narrower than by G₀W₀ in our tests."], "values": {"filled_shells": {"C 2p": {"electrons_per_atom": 3.1, "centre_eV": -4.2, "lower_mark_eV": -7.1, "upper_mark_eV": -2.2}, "H 1s": {"electrons_per_atom": 0.7, "centre_eV": -4.43, "lower_mark_eV": -9.6, "upper_mark_eV": -2.6}, "N 2p": {"electrons_per_atom": 3.8, "centre_eV": -2.62, "lower_mark_eV": -8.4, "upper_mark_eV": -0.1}, "S 3p": {"electrons_per_atom": 2.8, "centre_eV": -4.3, "lower_mark_eV": -7.3, "upper_mark_eV": -1.5}}, "shares_within_0.3_eV_of_the_valence_band_top_percent": {"N 2p": 69, "C 2p": 16, "S 3p": 4, "H 1s": 3, "the rest": 9}, "shares_within_0.3_eV_of_the_conduction_band_bottom_percent": {"N 2p": 53, "S 3p": 35, "C 2p": 4, "H 1s": 2, "the rest": 7}, "shares_of_the_highest_filled_state_percent": {"N 2p": 73, "C 2p": 17, "H 1s": 3, "S 3p": 1, "the rest": 6}, "shares_of_the_lowest_empty_state_percent": {"N 2p": 52, "S 3p": 36, "C 2p": 3, "H 1s": 2, "the rest": 7}}, "structure": {"cell": {"a": 5.848, "b": 9.136, "c": 9.729, "alpha": 71.92, "beta": 88.16, "gamma": 85.35}, "sites": [["C", "2i", 0.0014, 0.245, 0.1284], ["C", "2i", 0.0247, 0.5986, 0.7009], ["C", "2i", 0.1265, 0.285, 0.2463], ["C", "2i", 0.211, 0.146, 0.7664], ["C", "2i", 0.3544, 0.3522, 0.1884], ["C", "2i", 0.4537, 0.7802, 0.1219], ["C", "2i", 0.4661, 0.1755, 0.7493], ["C", "2i", 0.4974, 0.6931, 0.3899], ["H", "2i", 0.042, 0.6494, 0.9602], ["H", "2i", 0.0656, 0.4938, 0.7907], ["H", "2i", 0.0623, 0.4323, 0.3828], ["H", "2i", 0.108, 0.1654, 0.0856], ["H", "2i", 0.1574, 0.8076, 0.8287], ["H", "2i", 0.1102, 0.2515, 0.7681], ["H", "2i", 0.1844, 0.6482, 0.6555], ["H", "2i", 0.1539, 0.1122, 0.6755], ["H", "2i", 0.1792, 0.0552, 0.867], ["H", "2i", 0.2711, 0.7611, 0.1321], ["H", "2i", 0.3159, 0.6709, 0.4066], ["H", "2i", 0.3232, 0.4546, 0.0945], ["H", "2i", 0.4391, 0.3869, 0.2705], ["H", "2i", 0.4077, 0.412, 0.6177], ["H", "2i", 0.468, 0.2684, 0.1556], ["H", "2i", 0.4397, 0.2818, 0.5158], ["H", "2i", 0.4829, 0.8703, 0.0203], ["H", "2i", 0.4512, 0.3265, 0.8819], ["N", "2i", 0.1641, 0.1478, 0.3737], ["N", "2i", 0.4075, 0.9739, 0.2436], ["S", "2i", 0.2917, 0.9924, 0.3831]], "relaxed_in": "r²SCAN+rVV10", "starting_structure": "a measured one from the Crystallography Open Database"}, "ground_state": {"method": "r²SCAN+rVV10", "program": "our DFT code", "energy_above_hull_meV_per_atom": 149, "magnetic_order": "none"}, "notes_on_the_results": {"notes": ["The remaining notes are on the crystal's structure and ground state.", "Its volume ends 6% smaller than in the measured structure from which it began. The calculation leaves out thermal and zero-point expansion."]}, "run_times": {"this_property": ["Our DFT code, r²SCAN+rVV10 single point with density of states (58 atoms, 45 k-points, 420-point k-mesh for the density of states): 2.1 min on 16 vCPUs (AMD EPYC)."]}}